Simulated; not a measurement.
{"formula": "Cr2(SO4)3", "space_group": "R-3", "property": "phonon spectrum", "method": {"name": "harmonic phonons by finite displacements in r²SCAN+U", "program": "The DFT code for the forces and phonopy 4.13 for the interpolation, with our own scripts for the force constants and sums", "known_error": "In our tests of r²SCAN on magnetic insulators, mostly with a U, the highest optical frequency at Γ, without any longitudinal shift, was typically 1% from the measured one and at worst 35% (17 crystals), and the entropy, which lacks the spins' part, up to 22% too low (4)."}, "notes": ["The force constants are from frozen waves at 4 distinct wavevectors, on a superlattice that is at least 16 Å across.", "The LO–TO splitting is from Born charges and ε∞ found by perturbation theory with PBEsol+U, on the crystal as relaxed in PBEsol+U, with a U of 2.8 eV on Cr, so the longitudinal modes and the highest frequency are less sure than the rest.", "The optical frequencies at Γ are without the shift of the longitudinal modes.", "The sums over the modes are given whether or not the crystal survives to each temperature, and leave out anharmonicity, thermal expansion and the spins' part.", "An instability between the calculated wavevectors could be missed, as could a weak one to a uniform strain.", "The Debye temperature is that of a Debye spectrum with the same mean frequency, and can lie far from the usual one, which rests on the sound waves.", "The dispersion's lines are in the reciprocal axes of the conventional cell, and run from Γ up to the wave that doubles the primitive cell. A point with * is interpolated, which is least sure for the lowest branches, and can make a real mode imaginary. At ζ = 0 the longitudinal modes have their shift for that direction. Only the lowest and the highest modes are listed, and … stands for the rest.", "Wavevectors q are in the reciprocal axes of the conventional cell.", "The remaining notes are on the crystal's structure and ground state.", "In our tests on oxides, the gap in r²SCAN with a U missed measured ones by 0.5 eV on average, and was about as often too wide as too narrow.", "r²SCAN+U can choose the wrong magnetic order, or give one to a crystal that really has none."], "values": {"has_imaginary_modes": false, "highest_frequency_cm-1": 1290, "optical_frequencies_at_gamma_cm-1": [85, 85, 114, 114, 126, 130, 131, 131, 155, 164, 164, 167, 167, 172, 178, 192, 192, 199, 199, 208, 208, 211, 213, 222, 228, 228, 243, 271, 271, 278, 283, 283, 287, 319, 321, 321, 332, 337, 337, 349, 359, 359, 364, 372, 372, 435, 435, 456, 456, 463, 467, 467, 469, 471, 485, 485, 493, 587, 587, 593, 593, 601, 603, 619, 619, 619, 628, 628, 630, 657, 663, 663, 680, 680, 688, 1052, 1052, 1053, 1053, 1055, 1067, 1089, 1089, 1090, 1090, 1099, 1099, 1114, 1114, 1124, 1124, 1126, 1126, 1130, 1139, 1139, 1232, 1263, 1264], "highest_longitudinal_frequency_at_gamma_cm-1": 1285, "frequencies_at_zone_boundary_cm-1": {"q = (1/2, 0, 1/2)": [59, 77, 77, 95, 98, 100, 110, 111, 122, 129, 141, 143, 152, 154, 161, 170, 172, 182, 186, 196, 199, 202, 207, 211, 222, 223, 230, 235, 242, 246, 248, 256, 263, 265, 271, 274, 317, 328, 332, 339, 339, 346, 351, 352, 370, 372, 386, 398, 441, 442, 453, 454, 456, 460, 466, 474, 477, 484, 489, 489, 589, 591, 597, 598, 604, 604, 616, 618, 621, 622, 627, 628, 670, 670, 672, 673, 678, 684, 1049, 1050, 1055, 1058, 1060, 1063, 1084, 1088, 1094, 1097, 1104, 1104, 1114, 1114, 1120, 1121, 1122, 1135, 1136, 1141, 1239, 1246, 1264, 1268], "q = (0, 0, 3/2)": [64, 69, 69, 96, 96, 110, 110, 114, 114, 117, 139, 150, 150, 170, 172, 173, 183, 183, 183, 183, 192, 192, 197, 214, 226, 226, 229, 229, 236, 241, 256, 259, 259, 267, 267, 280, 320, 331, 336, 336, 346, 346, 359, 359, 361, 361, 379, 412, 442, 442, 447, 447, 458, 469, 469, 471, 479, 483, 483, 500, 591, 591, 593, 593, 601, 604, 621, 621, 622, 624, 624, 625, 669, 669, 676, 676, 678, 678, 1052, 1052, 1053, 1053, 1060, 1068, 1086, 1086, 1095, 1095, 1097, 1112, 1112, 1120, 1120, 1124, 1127, 1127, 1141, 1141, 1236, 1238, 1252, 1290], "q = (0, 1/2, 1)": [70, 74, 79, 93, 98, 107, 110, 113, 116, 124, 125, 136, 136, 150, 152, 158, 176, 181, 192, 194, 207, 207, 210, 211, 215, 222, 222, 223, 224, 235, 277, 280, 285, 290, 293, 298, 305, 320, 326, 331, 338, 348, 348, 356, 362, 365, 375, 381, 441, 444, 444, 452, 459, 460, 467, 472, 476, 482, 490, 493, 585, 588, 598, 599, 602, 605, 616, 617, 619, 627, 629, 631, 660, 665, 674, 676, 682, 686, 1051, 1052, 1055, 1058, 1060, 1061, 1090, 1091, 1093, 1095, 1099, 1102, 1112, 1116, 1117, 1120, 1123, 1132, 1138, 1140, 1237, 1245, 1261, 1272]}, "dispersion_cm-1": {"(ζ, 0, 0)": {"ζ = 0": [0, 0, 0, 85, 85, 114, 115, 126, 130, 131, 131, 155, 164, 164, 167, 167, 172, 178, 192, 192, 199, 202, "…", 1139, 1139, 1232, 1243, 1263, 1264], "ζ = 3/4*": [59, 69, 73, 87, 98, 105, 109, 113, 119, 130, 145, 147, 151, 156, 159, "…", 1142, 1234, 1242, 1257, 1281], "ζ = 3/2": [70, 74, 79, 93, 98, 107, 110, 113, 116, 124, 125, 135, 136, 150, 152, "…", 1140, 1237, 1245, 1261, 1272]}, "(ζ, ζ, 0)": {"ζ = 0": [0, 0, 0, 85, 85, 114, 115, 126, 130, 131, 131, 155, 164, 164, 167, 167, 172, 178, 192, 192, 199, 202, "…", 1139, 1139, 1232, 1243, 1263, 1264], "ζ = 1/3*": [65, 73, 85, 90, 94, 104, 106, 111, 124, 130, 131, 141, 145, 154, 156, "…", 1141, 1239, 1246, 1260, 1271], "ζ = 1/2": [70, 74, 79, 93, 98, 107, 110, 113, 116, 124, 125, 135, 136, 150, 152, "…", 1140, 1237, 1245, 1261, 1272]}, "(0, 0, ζ)": {"ζ = 0": [0, 0, 0, 85, 85, 114, 114, 127, 130, 131, 131, 155, 164, 164, 167, 167, 172, 178, 192, 192, 199, 199, 208, 208, 211, "…", 1139, 1139, 1216, 1234, 1263, 1285], "ζ = 3/4*": [46, 46, 54, 89, 89, 102, 108, 108, 131, 131, 145, 154, 154, 158, 174, 176, 176, 183, 185, 185, 198, 198, 201, "…", 1140, 1140, 1224, 1236, 1260, 1288], "ζ = 3/2": [64, 69, 69, 96, 96, 110, 110, 114, 114, 117, 139, 150, 150, 170, 172, 173, 183, 183, 183, 183, 192, 192, 197, "…", 1141, 1141, 1236, 1238, 1252, 1290]}}, "density_of_states": {"bin_width_cm-1": 100, "percent_of_modes": [5, 15, 15, 11, 12, 4, 14, 0, 0, 0, 10, 9, 4]}, "mean_frequency_cm-1": 534, "mean_frequency_by_element_cm-1": {"Cr": 311, "S": 697, "O": 531}, "debye_temperature_of_the_mean_frequency_K": 1025, "widest_gap_cm-1": 360, "branch_groups": [{"branches": 48, "range_cm-1": [0, 418], "kinetic_energy_percent": {"O": 66, "Cr": 22, "S": 12}}, {"branches": 12, "range_cm-1": [435, 500], "kinetic_energy_percent": {"O": 92}}, {"branches": 6, "range_cm-1": [584, 605], "kinetic_energy_percent": {"O": 68, "S": 29}}, {"branches": 6, "range_cm-1": [614, 631], "kinetic_energy_percent": {"O": 71, "S": 25}}, {"branches": 6, "range_cm-1": [657, 688], "kinetic_energy_percent": {"O": 69, "S": 26}}, {"branches": 6, "range_cm-1": [1048, 1068], "kinetic_energy_percent": {"O": 90}}, {"branches": 14, "range_cm-1": [1084, 1142], "kinetic_energy_percent": {"O": 63, "S": 37}}, {"branches": 4, "range_cm-1": [1216, 1290], "kinetic_energy_percent": {"O": 60, "S": 40}}], "zero_point_energy_meV_per_atom": 99.4, "vibrational_free_energy_meV_per_atom": {"50 K": 99, "100 K": 98, "200 K": 91, "298 K": 79, "600 K": 10, "1000 K": -131}, "vibrational_entropy_J_per_K_mol_atoms": {"50 K": 0.9, "100 K": 3.5, "200 K": 9.6, "298 K": 15.0, "600 K": 27.9, "1000 K": 39.3}, "isochoric_heat_capacity_J_per_K_mol_atoms": {"50 K": 2.1, "100 K": 5.9, "200 K": 11.7, "298 K": 15.4, "600 K": 21.0, "1000 K": 23.3}, "isochoric_specific_heat_at_298_K_J_per_g_K": 0.669, "mean_on_site_force_constant_N_per_m": {"Cr": 362, "S": 1231, "O": 389}, "rms_displacement_along_one_axis_at_298_K_Å": {"Cr": 0.067, "S": 0.069, "O": 0.102}, "rms_displacement_along_one_axis_at_0_K_Å": {"Cr": 0.038, "S": 0.039, "O": 0.06}, "rms_displacement_by_axis_at_298_K_Å": {"Cr": {"c": 0.068, "perpendicular to c": 0.067}, "S": {"c": 0.072, "perpendicular to c": 0.068}, "O": {"c": 0.108, "perpendicular to c": 0.1}}}, "measured": ["Measured: heat capacity 67.4 cal/(mol K) (single crystal, 273 to 373 K, constant value given for the temperature range).", "Measured: heat capacity 67.4 cal/(mol K) (273 to 373 K, mean over range).", "Measured: standard entropy 259 J/(mol K) (298 K).", "Measured: standard entropy 269.9 J/(mol K) (298 K).", "Measured: standard entropy 258.8 J/(mol K), or 15.224 J/(K·mol of atoms) (298 K)."], "structure": {"cell": {"a": 8.139, "c": 22.098}, "sites": [["Cr", "6c", 0, 0, 0.1439], ["Cr", "6c", 0, 0, 0.3484], ["S", "18f", 0.0023, 0.2907, 0.7493], ["O", "18f", 0.0086, 0.8022, 0.1926], ["O", "18f", 0.0373, 0.2071, 0.0889], ["O", "18f", 0.0865, 0.2268, 0.7018], ["O", "18f", 0.0869, 0.2293, 0.4]], "relaxed_in": "r²SCAN+U (U = 1 eV on Cr)", "starting_structure": "a measured one from the Crystallography Open Database"}, "ground_state": {"method": "r²SCAN+U", "program": "dft", "energy_above_hull_meV_per_atom": 0, "magnetic_order": "antiferromagnetic"}, "notes_on_the_results": {"notes": ["The zone's boundary is listed only where a wave doubles the cell. The softest mode there has 70% of its kinetic energy on O, 16% on Cr and 14% on S. O moves furthest.", "The forces are those of its calculated antiferromagnetic order at 0 K."]}, "run_times": {"this_property": ["r²SCAN+U single point, 154 runs (spin-polarised): from 30 s (34 atoms, 4×4×4 k-mesh) to 3.0 min (68 atoms, 32 k-points) on 16 vCPUs (AMD EPYC), summing to 4.1 h.", "PBEsol+U single point (34 atoms, 25 k-points, spin-polarised): 24 s on 4 vCPUs (AMD EPYC).", "PBEsol+U single point (34 atoms, 98 k-points, spin-polarised): 27 s on 16 vCPUs (AMD EPYC).", "PBEsol+U relaxation (34 atoms, 25 k-points, spin-polarised, 6 steps): 21 s on 16 vCPUs (AMD EPYC).", "PBEsol+U single point with band energies, 4 runs (34 atoms, 98 k-points, spin-polarised): from 32 s (bands at 15 k-points) to 98 s (bands at 44 k-points) on 16 vCPUs, summing to 3.6 min.", "PBEsol+U DFPT permittivity and Born charges with their ground state (34 atoms, 50 k-points, 72-point k-mesh for the field's response in a reduced basis, spin-polarised): 9.3 min on 16 vCPUs (AMD EPYC).", "phonopy, phonon spectrum and thermal properties from given force constants (34 atoms): 56 s on 4 vCPUs (Intel Xeon).", "phonopy, phonon density of states from given force constants (34 atoms): 21 s on 4 vCPUs (Intel Xeon).", "phonopy, phonon dispersion from given force constants (34 atoms): 3 s on 4 vCPUs (Intel Xeon).", "Together these used 70 vCPU-hours."]}}